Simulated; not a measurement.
{"formula": "BaAg2O2", "space_group": "I4_1/amd", "property": "point defect", "of": {"defect": "C on O's site"}, "method": {"name": "r²SCAN supercell at one k-point, searched from several starting structures in PBEsol, relaxed in VASP, given its energies by single points in our DFT code, corrected for its size, and set against HSE06's band edges", "program": "VASP 6.6.1 for the supercells' structures, with our DFT code for their energies, our DFT code for the band edges and the permittivity, and pydefect 0.10.1 for the correction", "known_error": "Twenty-four acceptors' levels were 0.26 eV from measured ones on average, and mostly too deep; formation energies were 0.5 eV off for Schottky and Frenkel pairs, nearly all in halides, and a like calculation of neutral oxygen vacancies was 0.8 eV off. All those tests but the oxygen vacancies' had VASP's energies for the supercells, and not our DFT code's. The cells weren't relaxed again in our DFT code, which would usually change the energies only slightly. A capture's relaxation and emission peak are more sensitive to that."}, "notes": ["Charges from +4 to −2 were calculated, in a supercell of 50 atoms whose images lie 10.7 Å apart. There, at one mean-value k-point, away from Γ, VASP relaxed 24 defect structures with PBEsol, and then, with r²SCAN, the best at each charge that the defect held. A relaxation stops, often at its first step in the second functional, once it is predicted to gain under 4 meV more in the first or 8 meV in the second, and that gain is counted. One that runs out of steps may have up to 50 meV left. The size correction (after Kumagai and Oba) uses a static permittivity of 10.4 to 19.9 by axis.", "The remaining notes are on the crystal's structure and ground state.", "r²SCAN puts Cu's and Ag's filled d levels too high, so such a compound's gap is typically 0.8 to 1.5 eV too narrow, and can close."], "caution": "Some of these results are doubtful; see the notes after them.", "structure": {"origin_choice": 2, "cell": {"a": 5.856, "c": 10.813}, "sites": [["Ag", "8c", 0, 0, 0], ["Ba", "4b", 0, 0.25, 0.375], ["O", "8e", 0, 0.25, 0.1363]], "relaxed_in": "r²SCAN", "starting_structure": "a calculated one from the Materials Project"}, "values": {"host_band_gap_eV": 3.06, "stable_charges": [3, 2, 1, 0, -1, -2], "transition_levels": [{"charges": "+3/+2", "above_valence_band_eV": 0.77, "below_conduction_band_eV": 2.29}, {"charges": "+2/+1", "above_valence_band_eV": 1.13, "below_conduction_band_eV": 1.93}, {"charges": "+1/0", "above_valence_band_eV": 1.54, "below_conduction_band_eV": 1.52}, {"charges": "0/-1", "above_valence_band_eV": 2.3, "below_conduction_band_eV": 0.76}, {"charges": "-1/-2", "above_valence_band_eV": 2.68, "below_conduction_band_eV": 0.38}], "formation_energy_with_fermi_level_at_valence_band_top_eV": {"+3": 6.64, "+2": 7.41, "+1": 8.54, "0": 10.08, "-1": 12.38, "-2": 15.06}, "formation_energy_with_fermi_level_in_mid_gap_eV": 10.07, "growth_for_these_energies": {"chemical_potentials_from_elements_at_0_K_eV": {"C": -5.08, "O": -0.7}, "in_equilibrium_with": ["the phases into which the crystal would decompose, in its place", "elemental Ag", "solid BaAgO₂ from the Materials Project", "solid Ba₂AgO₃ (structure by analogy)", "solid BaCO₃ from the Materials Project"]}, "unpaired_electrons": {"+3": 1, "+2": 0, "+1": 1, "0": null, "-1": 1, "-2": 0}}, "ground_state": {"method": "r²SCAN", "program": "our DFT code", "energy_above_hull_meV_per_atom": 17, "magnetic_order": "none"}, "notes_on_the_results": {"notes": ["Aligned by the mean electrostatic potential, HSE06's valence-band top lies 0.65 eV below r²SCAN's, and its conduction-band bottom 0.27 eV above r²SCAN's, whose gap is 2.13 eV with the supercell's settings. Unless it is said below, a deep level stays put while those edges move, so its depth changes by that edge's shift.", "The formation energies and levels are from single points in our DFT code with r²SCAN, at the same k-point, on the structures that VASP relaxed: the perfect cell's and the defect's at charges of +4, +3, +2, +1, 0, −1 and −2. The elements' energies are our DFT code's too, as the chemical potentials are. The structures, the spins, the orbitals that decide which states count and the relaxation that follows a capture are VASP's. So are r²SCAN's own gap and band edges above.", "At a charge of −2, it has 1 O at 1.34 Å, 2 Ag at 2.11 Å and 2 Ba at 2.77 to 2.88 Å, where O had 2 Ag at 2.08 Å and 3 Ba at 2.58 to 2.93 Å (of which 1 Ba is now 3.54 Å away), and lies 0.3 Å off the site, and one O atom has moved 2.7 Å towards the defect's site. At a charge of −1, with one unpaired electron and 60% of the atoms' spin on one C, one O and one Ag, it has 1 O at 1.30 Å, 2 Ag at 2.17 Å and 1 Ba at 2.88 Å, where O had 2 Ag at 2.08 Å and 3 Ba at 2.58 to 2.93 Å (of which 2 Ba are now 2.81 to 3.57 Å away), and lies 0.3 Å off the site, and one O atom has moved 2.9 Å towards the defect's site. At a charge of 0, it has 1 O at 1.24 Å, 2 Ag at 2.19 to 2.24 Å and 1 Ba at 2.97 Å, where O had 2 Ag at 2.08 Å and 3 Ba at 2.58 to 2.93 Å (of which 2 Ba are now 2.89 to 3.62 Å away), and lies 0.3 Å off the site, and one O atom has moved 3.0 Å towards the defect's site. At a charge of +1, with one unpaired electron and 67% of the atoms' spin on one O, one C and two Ag, it has 1 O at 1.22 Å and 2 Ag at 2.05 Å, where O had 2 Ag at 2.08 Å and 3 Ba at 2.58 to 2.93 Å (of which 3 Ba are now 3.32 to 3.37 Å away), and lies 0.6 Å off the site, and one O atom has moved 3.1 Å towards the defect's site. At a charge of +2, it has 1 O at 1.19 Å and 2 Ag at 2.03 to 2.08 Å, where O had 2 Ag at 2.08 Å and 3 Ba at 2.58 to 2.93 Å (of which 3 Ba are now 3.37 to 3.50 Å away), and lies 0.8 Å off the site, and one O atom has moved 3.3 Å towards the defect's site.", "By these energies the crystal can't form from O₂ at 1000 K and 1 bar (−1.10 eV for O), so, of the growths that its competing phases allow, the one that needs the least of that gas is taken, whether or not it is the best. These energies put the crystal 17 meV per atom above its competing phases of other formulas, which is within the functional's error, so it is taken as level with them, which narrows the chemical potentials' range or fixes them.", "The spin isn't settled, since with two unpaired electrons the charge of 0 lies only about 0.07 eV higher than with none.", "These numbers aren't settled, and are only for information. With the Fermi level at the valence-band top, the formation energy came out at 7.57 eV at a charge of +4.", "Its structure at a charge of +3 isn't described here, and may differ by bonds that are broken or made. Each charge's spin was chosen at a k-point that splits degenerate levels, and in PBEsol unless another came close there, so a higher one may be the true one. Only the nearest neighbours are listed, so longer bonds may be left out. HSE06 often makes so wide a gap too narrow, by a few tenths of an eV or, in the widest, by over 2 eV, so levels may lie further from one edge or both than is given, and one just inside the true gap may be missed. The edges' error also passes into the formation energies of charged states, and of those with a shallow or localised carrier.", "With two or more holes, this defect may have a lower structure than the search found, since the atoms around it can then bond or move in more ways than were tried. So the values that this is likeliest to change aren't given, and the others are for the structures that were found."]}, "run_times": {"this_property": ["Our DFT code, r²SCAN single point, 9 runs: from 5 s (10 atoms, 75 k-points) to 50 s (50 atoms, 1 k-point, spin-polarised, charged cell) on 4 vCPUs (Intel Xeon), summing to 4.1 min.", "Our DFT code, HSE06 single point (10 atoms, 75 k-points): 20 s on 16 vCPUs (AMD EPYC).", "Our DFT code, r²SCAN single point with band energies (10 atoms, 5×5×5 k-mesh, bands at 4 k-points): 8 s on 4 vCPUs (AMD EPYC).", "Our DFT code, r²SCAN DFPT Γ-point phonons, permittivity and Born charges with their ground state (10 atoms, 75 k-points, further k-points of its own for the field's response): 18 s on 16 vCPUs (AMD EPYC).", "pydefect, finite-size charge corrections, 27 runs: 2 to 3 s each on 4 vCPUs (AMD EPYC), summing to 63 s.", "Its runs, timed or not, include those on the perfect crystal, and any on an element, but not those behind its hull of competing phases."]}}